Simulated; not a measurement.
{"material": "amorphous SiO₂/largely crystalline HfO₂ with an oxide layer of 75% In and 25% Ta", "family": "dipole layers between amorphous silica and largely crystalline hafnia", "design": {"dopant": "Ta", "codopant": "In", "share": 75}, "added_cations_1e14_per_cm2": {"In": 5.44, "Ta": 1.81}, "method": "Learned potentials made this structure. NEP89 quenched the two films, and PET-MAD relaxed them, and then, with every mass set to 25 u, melted the middle of the stack at 5000 K, held it at 3200 K for 4.5 ps, cooled it to 1400 K in 9 ps and then to 100 K, and relaxed it. r²SCAN at 500 eV (PAW, Γ point, dipole correction) then relaxed it for up to 12 steps, towards 0.12 eV/Å. Atoms tagged 0 stayed where the potentials put them, and those tagged 2 moved as one body. The undoped stacks' and crystalline oxides' values were calculated beforehand in the DFT code, with the same PAW files. A threshold shift is the vacuum step of a blank, which is the same stack with a layer of HfO₂, less this stack's.", "check_against_measurements": "This method missed its check: for six elements, differences between mean shifts were 0.32 V off, where 0.25 was allowed and predicting no change gives 0.44. That supports a large change's direction, and not its size. The other quantities are unchecked. No measured shift was compared for In.", "limits": "There is no silicon channel, gate metal or fixed charge, and the layer was put at the interface by hand. The potentials have no explicit long-range electrostatics. PET-MAD's energies favour large dipoles more than r²SCAN's do, so it probably exaggerates differences between layers. The slab's free faces can set its gap. The melt's height is fixed by an assumed volume for each oxide, which the added thickness mostly repeats.", "note": "This is one small glass. Its step scatters from glass to glass by 0.6 to 1.2 V, depending on the layer, so only the mean of many is a prediction. A state's shares are as the DFT code divides it among the atoms, and another division would give other shares.", "zero_of_the_shifts": "The blank only adds HfO₂ to HfO₂, which should shift nothing, yet its vacuum step lies 0.26 ± 0.05 V from that of the stack with no layer, for an unknown cause. So the zero of these shifts is unsure by about that much, and those from the blank were mostly more negative than the measured ones. This layer's mean shift is negative from the blank and positive from the stack with no layer, so the calculation doesn't show which way it moves a threshold.", "threshold_shift_of_all_cells_V": {"mean": -0.159, "standard_error": 0.066, "cells": 127, "mean_from_the_stack_with_no_layer": 0.106}, "r2SCAN": {"vacuum_step_hafnia_less_silica_eV": -0.294, "slab_gap_eV": 2.922, "highest_filled_state_shares": {"O": 0.95, "Si": 0.0, "Hf": 0.05, "In": 0.0, "Ta": 0.0}, "lowest_empty_state_shares": {"O": 0.55, "Si": 0.06, "Hf": 0.04, "In": 0.35, "Ta": 0.01}, "threshold_shift_V": -1.705, "largest_force_left_eV_per_angstrom": 0.116, "dopants": {"In": {"effective_coordination_number": 4.66, "oxygen_bond_angstrom": 2.105, "share_of_its_oxygens_on_Si": 0.15, "share_of_its_oxygens_on_Hf": 0.77}, "Ta": {"effective_coordination_number": 5.57, "oxygen_bond_angstrom": 1.981, "share_of_its_oxygens_on_Si": 0.33, "share_of_its_oxygens_on_Hf": 0.58}}, "Si_O_Si_bridges": 42, "oxygens_on_one_Si": 11, "O_O_bonds": 0}, "HSE06_on_that_structure": {"vacuum_step_hafnia_less_silica_eV": -0.343, "slab_gap_eV": 4.018}, "structure_from_the_learned_potentials": {"cell_angstrom": [10.5, 10.5, 29.0], "elements": "O O O O Si O O Si O O O Si O O Si O O Si O O O O O O O O O O Si O Si O Si O O Si O Si O O O O Si O Si O O Si O O Si Si Si O O Si O O O O O Si Si O Si Si O Si Si Si O O O O O O O O O O O Hf Hf O Hf Hf O O O O O O O O O O O O O Hf O Hf O Hf O O O Hf O O O O Hf O O O O O Hf O Hf O Hf Hf Hf Hf Hf Hf Hf Hf O O O Hf Hf O O Hf O O O Hf O Hf In In O In O In O O In Ta O O O O O In O O O O Ta O", "tags": "1011110101001111001100110100100110001000100101010101011100000001010010011121111122212121112221212222221212111222111122121121111121221222222211121111111111111111111111", "positions_angstrom": [[0.976, 2.009, 9.693], [8.316, 8.392, 5.374], [4.753, 3.823, 11.758], [0.915, 10.438, 12.357], [3.201, 3.737, 12.374], [0.043, 2.644, 12.059], [6.318, 6.711, 5.195], [4.104, 3.563, 10.215], [1.421, 1.264, 5.449], [6.508, 0.637, 10.203], [6.534, 1.057, 5.874], [5.37, 5.598, 5.887], [4.267, 9.799, 10.235], [4.376, 4.801, 9.236], [8.582, 8.716, 11.359], [5.862, 2.267, 14.804], [9.181, 1.003, 5.515], [1.27, 0.757, 8.746], [8.052, 9.99, 12.143], [9.066, 1.173, 10.424], [0.269, 9.429, 5.65], [5.67, 9.144, 5.682], [8.29, 7.271, 12.073], [3.54, 7.372, 9.259], [2.613, 5.385, 7.49], [9.692, 5.046, 15.099], [7.86, 4.992, 8.052], [8.038, 2.604, 7.232], [8.094, 5.42, 15.384], [3.978, 0.631, 5.65], [2.709, 4.539, 6.106], [9.448, 6.133, 10.062], [3.897, 8.242, 10.626], [3.137, 3.019, 6.403], [5.168, 0.045, 7.947], [8.206, 8.943, 8.274], [1.223, 9.925, 9.692], [0.126, 0.5, 6.033], [1.202, 4.577, 5.514], [2.591, 0.856, 7.819], [2.577, 3.699, 10.854], [9.595, 8.329, 7.696], [6.825, 8.054, 5.957], [5.035, 7.492, 11.484], [2.78, 1.459, 6.318], [4.429, 2.055, 9.652], [8.992, 4.563, 5.712], [9.763, 6.592, 11.567], [10.44, 6.802, 5.722], [2.112, 0.767, 14.98], [10.389, 5.257, 6.194], [1.197, 9.37, 11.223], [3.793, 6.082, 8.331], [10.263, 8.32, 11.32], [9.393, 3.641, 9.808], [7.697, 0.91, 11.246], [3.939, 5.173, 5.218], [8.042, 10.459, 7.709], [7.034, 8.044, 7.586], [0.086, 0.824, 7.645], [4.993, 6.322, 7.288], [9.786, 8.22, 6.08], [7.77, 4.099, 6.702], [8.096, 8.819, 9.857], [9.235, 4.966, 8.921], [5.052, 0.527, 9.497], [6.305, 4.276, 6.043], [5.329, 0.082, 6.324], [10.148, 2.41, 10.533], [7.97, 1.132, 6.597], [10.423, 5.112, 7.829], [2.45, 8.375, 11.415], [7.387, 5.815, 18.841], [5.909, 9.29, 17.902], [5.627, 7.136, 23.75], [2.182, 5.784, 18.661], [9.556, 3.637, 20.129], [4.793, 4.73, 17.767], [6.704, 3.562, 19.853], [0.91, 3.366, 14.583], [8.389, 1.885, 21.988], [1.669, 8.882, 23.377], [4.256, 0.133, 22.278], [5.196, 7.594, 14.778], [9.503, 3.635, 22.277], [5.182, 9.197, 15.84], [5.668, 5.38, 21.794], [0.146, 5.841, 12.599], [7.199, 10.184, 15.773], [3.594, 2.158, 18.276], [8.069, 7.131, 23.803], [2.817, 0.132, 23.801], [3.14, 5.383, 21.989], [4.962, 10.388, 14.062], [0.376, 7.135, 23.749], [9.896, 7.081, 20.037], [5.627, 3.632, 23.752], [0.419, 8.881, 21.792], [2.817, 3.632, 23.805], [1.669, 5.382, 23.377], [8.068, 0.132, 23.801], [6.921, 8.882, 23.378], [1.971, 5.129, 16.161], [1.67, 1.88, 23.377], [1.122, 2.66, 17.192], [0.418, 5.383, 21.791], [9.537, 1.615, 14.845], [0.297, 9.022, 19.502], [4.633, 7.083, 20.042], [3.14, 1.884, 21.988], [8.391, 8.882, 21.988], [8.389, 5.384, 21.987], [0.813, 1.598, 13.582], [4.211, 3.828, 20.209], [1.521, 3.473, 19.525], [9.769, 0.232, 20.19], [8.068, 3.634, 23.804], [5.667, 1.874, 21.795], [2.779, 3.949, 17.792], [0.417, 1.874, 21.793], [5.513, 5.272, 19.656], [6.569, 1.788, 17.983], [6.92, 1.881, 23.379], [4.13, 8.79, 19.167], [10.041, 3.17, 16.092], [0.577, 5.254, 19.697], [0.205, 1.89, 19.389], [8.861, 7.063, 18.048], [4.254, 3.634, 22.281], [8.175, 3.841, 18.645], [2.817, 7.132, 23.802], [5.668, 8.88, 21.794], [4.408, 0.047, 20.08], [9.506, 0.134, 22.276], [6.92, 5.382, 23.379], [3.14, 8.883, 21.987], [0.377, 3.634, 23.747], [4.255, 7.134, 22.278], [5.627, 0.134, 23.75], [0.376, 0.133, 23.749], [9.838, 5.104, 18.026], [7.452, 10.454, 17.709], [4.239, 0.433, 16.356], [9.506, 7.133, 22.275], [5.636, 3.21, 16.618], [2.009, 7.144, 16.935], [2.206, 8.584, 19.461], [5.892, 6.705, 13.15], [2.748, 4.978, 13.292], [7.502, 1.138, 14.282], [7.396, 1.916, 12.424], [3.672, 2.986, 15.829], [2.378, 0.88, 17.12], [1.182, 5.424, 14.366], [9.223, 2.155, 17.911], [7.138, 5.385, 14.095], [1.393, 7.172, 14.827], [3.647, 8.413, 17.129], [0.233, 7.857, 17.683], [5.144, 1.971, 19.668], [8.657, 9.06, 18.446], [7.804, 4.049, 16.395], [2.954, 2.275, 13.097], [1.032, 0.249, 18.475], [4.012, 1.426, 14.646], [8.069, 6.78, 16.237]]}, "structure_after_r2SCAN": {"cell_angstrom": [10.5, 10.5, 29.0], "elements": "O O O O Si O O Si O O O Si O O Si O O Si O O O O O O O O O O Si O Si O Si O O Si O Si O O O O Si O Si O O Si O O Si Si Si O O Si O O O O O Si Si O Si Si O Si Si Si O O O O O O O O O O O Hf Hf O Hf Hf O O O O O O O O O O O O O Hf O Hf O Hf O O O Hf O O O O Hf O O O O O Hf O Hf O Hf Hf Hf Hf Hf Hf Hf Hf O O O Hf Hf O O Hf O O O Hf O Hf In In O In O In O O In Ta O O O O O In O O O O Ta O", "tags": "1011110101001111001100110100100110001000100101010101011100000001010010011121111122212121112221212222221212111222111122121121111121221222222211121111111111111111111111", "positions_angstrom": [[0.965, 1.999, 9.692], [8.316, 8.392, 5.374], [4.601, 3.798, 11.759], [0.756, 10.506, 12.282], [3.014, 3.769, 12.293], [-0.045, 2.757, 11.985], [6.318, 6.711, 5.195], [4.041, 3.591, 10.198], [1.421, 1.264, 5.449], [6.454, 0.647, 10.177], [6.534, 1.057, 5.874], [5.37, 5.598, 5.887], [4.154, 9.868, 10.187], [4.397, 4.826, 9.235], [8.53, 8.786, 11.354], [5.601, 2.533, 14.618], [9.181, 1.003, 5.515], [1.27, 0.757, 8.746], [7.98, 10.056, 12.123], [9.033, 1.168, 10.378], [0.269, 9.429, 5.65], [5.67, 9.144, 5.682], [8.222, 7.337, 12.037], [3.475, 7.396, 9.21], [2.613, 5.385, 7.49], [9.486, 5.182, 14.929], [7.86, 4.992, 8.052], [8.038, 2.604, 7.232], [7.893, 5.578, 15.157], [3.978, 0.631, 5.65], [2.709, 4.539, 6.106], [9.383, 6.152, 10.029], [3.797, 8.307, 10.562], [3.137, 3.019, 6.403], [5.168, 0.045, 7.947], [8.206, 8.943, 8.274], [1.183, 9.915, 9.655], [0.126, 0.5, 6.033], [1.202, 4.577, 5.514], [2.591, 0.856, 7.819], [2.483, 3.793, 10.732], [9.595, 8.329, 7.696], [6.825, 8.054, 5.957], [4.959, 7.587, 11.396], [2.78, 1.459, 6.318], [4.379, 2.092, 9.614], [8.992, 4.563, 5.712], [9.671, 6.642, 11.524], [10.44, 6.802, 5.722], [1.846, 0.846, 14.858], [10.389, 5.257, 6.194], [1.113, 9.409, 11.203], [3.793, 6.082, 8.331], [10.2, 8.359, 11.284], [9.357, 3.615, 9.737], [7.65, 0.965, 11.201], [3.939, 5.173, 5.218], [8.042, 10.459, 7.709], [7.034, 8.044, 7.586], [0.086, 0.824, 7.645], [4.993, 6.322, 7.288], [9.786, 8.22, 6.08], [7.77, 4.099, 6.702], [8.062, 8.86, 9.847], [9.235, 4.966, 8.921], [5.0, 0.567, 9.478], [6.305, 4.276, 6.043], [5.329, 0.082, 6.324], [10.109, 2.409, 10.482], [7.97, 1.132, 6.597], [10.423, 5.112, 7.829], [2.377, 8.426, 11.393], [6.972, 6.04, 18.514], [5.692, 9.767, 17.946], [5.112, 7.396, 23.484], [1.797, 6.029, 18.595], [9.1, 3.845, 19.875], [4.414, 4.998, 17.525], [6.303, 3.89, 19.742], [0.689, 3.448, 14.532], [7.875, 2.145, 21.722], [1.155, 9.142, 23.11], [3.741, 0.393, 22.011], [5.193, 7.878, 14.722], [8.989, 3.895, 22.011], [5.13, 9.435, 15.856], [5.153, 5.64, 21.528], [0.062, 5.875, 12.523], [7.078, 10.483, 15.857], [3.239, 2.335, 18.044], [7.554, 7.391, 23.537], [2.302, 0.393, 23.535], [2.626, 5.643, 21.723], [5.086, 10.65, 14.02], [-0.138, 7.395, 23.482], [9.465, 7.304, 19.79], [5.112, 3.892, 23.486], [-0.095, 9.141, 21.526], [2.303, 3.892, 23.538], [1.154, 5.642, 23.11], [7.554, 0.392, 23.535], [6.407, 9.142, 23.112], [1.732, 5.247, 16.131], [1.155, 2.14, 23.111], [0.754, 2.861, 17.153], [-0.097, 5.643, 21.524], [9.267, 1.752, 14.722], [-0.091, 9.241, 19.242], [4.194, 7.321, 19.833], [2.626, 2.144, 21.722], [7.877, 9.142, 21.722], [7.874, 5.644, 21.72], [0.531, 1.672, 13.549], [3.743, 4.116, 19.863], [1.109, 3.716, 19.452], [9.196, 0.479, 19.88], [7.554, 3.894, 23.538], [5.153, 2.135, 21.529], [2.438, 4.159, 17.843], [-0.098, 2.134, 21.526], [5.133, 5.568, 19.412], [6.256, 2.235, 17.807], [6.406, 2.141, 23.113], [3.84, 9.086, 19.016], [9.728, 3.322, 15.962], [0.124, 5.493, 19.481], [-0.196, 2.129, 19.229], [8.531, 7.244, 17.77], [3.74, 3.894, 22.015], [7.705, 4.022, 18.417], [2.303, 7.392, 23.536], [5.154, 9.14, 21.528], [3.909, 0.381, 19.878], [8.991, 0.394, 22.009], [6.406, 5.642, 23.113], [2.626, 9.143, 21.721], [-0.138, 3.895, 23.48], [3.741, 7.395, 22.012], [5.113, 0.394, 23.484], [-0.138, 0.393, 23.482], [9.437, 5.269, 17.796], [7.356, 10.865, 17.756], [3.897, 0.509, 16.183], [8.991, 7.393, 22.009], [5.313, 3.576, 16.338], [1.813, 7.36, 16.865], [1.863, 8.884, 19.088], [5.76, 6.911, 13.102], [2.581, 5.004, 13.225], [7.142, 1.244, 14.177], [7.356, 2.03, 12.317], [3.402, 3.083, 15.563], [2.021, 1.064, 16.959], [1.029, 5.496, 14.316], [8.805, 2.269, 17.704], [6.96, 5.486, 13.856], [1.258, 7.257, 14.741], [3.583, 8.501, 17.018], [-0.066, 7.989, 17.468], [4.785, 2.24, 19.421], [8.406, 9.227, 18.168], [7.516, 4.26, 16.166], [2.713, 2.295, 12.953], [0.61, 0.493, 18.303], [3.797, 1.55, 14.526], [7.838, 6.986, 15.922]]}, "run_times": ["melt and quench of 2 cells with the learned potential PET-MAD, 64 runs (166 atoms): 2,047 to 6,101 s each on 4 vCPUs (AMD EPYC, Intel Xeon).", "r²SCAN relaxation, 128 runs (166 atoms): 127 to 1,337 s each on 16 vCPUs (AMD EPYC, Intel Xeon).", "HSE06 single point, 4 runs (166 atoms): 655 to 1,292 s each on 16 vCPUs (AMD EPYC, Intel Xeon)."]}